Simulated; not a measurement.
{"material": "amorphous SiO₂/largely crystalline HfO₂ with an oxide layer of 75% Zr and 25% P", "family": "dipole layers between amorphous silica and largely crystalline hafnia", "design": {"dopant": "P", "codopant": "Zr", "share": 75}, "added_cations_1e14_per_cm2": {"P": 1.81, "Zr": 5.44}, "method": "Learned potentials made this structure. NEP89 quenched the two films, and PET-MAD relaxed them, and then, with every mass set to 25 u, melted the middle of the stack at 5000 K, held it at 3200 K for 4.5 ps, cooled it to 1400 K in 9 ps and then to 100 K, and relaxed it. r²SCAN at 500 eV (PAW, Γ point, dipole correction) then relaxed it for up to 12 steps, towards 0.12 eV/Å. Atoms tagged 0 stayed where the potentials put them, and those tagged 2 moved as one body. The undoped stacks' and crystalline oxides' values were calculated beforehand in the DFT code, with the same PAW files. A threshold shift is the vacuum step of a blank, which is the same stack with a layer of HfO₂, less this stack's. In trials with P alone, no chain of bonds joined the silica to the hafnia in 3 of 16 cells. The shift of such a cell is that of two separate faces with the oxide between them, and not of a bonded gate stack.", "check_against_measurements": "This method missed its check: for six elements, differences between mean shifts were 0.32 V off, where 0.25 was allowed and predicting no change gives 0.44. That supports a large change's direction, and not its size. The other quantities are unchecked. No measured shift was compared for P. No measured shift was compared for Zr.", "limits": "There is no silicon channel, gate metal or fixed charge, and the layer was put at the interface by hand. The potentials have no explicit long-range electrostatics. PET-MAD's energies favour large dipoles more than r²SCAN's do, so it probably exaggerates differences between layers. The slab's free faces can set its gap. The melt's height is fixed by an assumed volume for each oxide, which the added thickness mostly repeats.", "note": "This is one small glass. Its step scatters from glass to glass by 0.6 to 1.2 V, depending on the layer, so only the mean of many is a prediction. A state's shares are as the DFT code divides it among the atoms, and another division would give other shares.", "zero_of_the_shifts": "The blank only adds HfO₂ to HfO₂, which should shift nothing, yet its vacuum step lies 0.26 ± 0.05 V from that of the stack with no layer, for an unknown cause. So the zero of these shifts is unsure by about that much, and those from the blank were mostly more negative than the measured ones. This layer's mean shift is negative from the blank and positive from the stack with no layer, so the calculation doesn't show which way it moves a threshold.", "threshold_shift_of_all_cells_V": {"mean": -0.114, "standard_error": 0.075, "cells": 125, "mean_from_the_stack_with_no_layer": 0.138}, "r2SCAN": {"vacuum_step_hafnia_less_silica_eV": -0.635, "slab_gap_eV": 4.084, "highest_filled_state_shares": {"Si": 0.0, "O": 0.95, "Hf": 0.04, "Zr": 0.0, "P": 0.0}, "lowest_empty_state_shares": {"Si": 0.02, "O": 0.42, "Hf": 0.21, "Zr": 0.34, "P": 0.0}, "threshold_shift_V": -0.844, "largest_force_left_eV_per_angstrom": 2.311, "dopants": {"P": {"effective_coordination_number": 3.95, "oxygen_bond_angstrom": 1.531, "share_of_its_oxygens_on_Si": 0.25, "share_of_its_oxygens_on_Hf": 0.5}, "Zr": {"effective_coordination_number": 5.03, "oxygen_bond_angstrom": 2.052, "share_of_its_oxygens_on_Si": 0.34, "share_of_its_oxygens_on_Hf": 0.66}}, "Si_O_Si_bridges": 42, "oxygens_on_one_Si": 12, "O_O_bonds": 0}, "structure_from_the_learned_potentials": {"cell_angstrom": [10.5, 10.5, 29.0], "elements": "Si O Si O O O O O O Si O O Si O O O Si O O O Si O O O Si O O O O O Si O Si Si Si Si Si Si O O O O O Si Si O O O Si O O Si O Si Si O O Si O Si O O O O Si O O O O O Si O O Hf O O O O O O O O Hf Hf O Hf O O Hf O O O O O O O O O Hf Hf Hf Hf Hf Hf Hf O Hf O O O O O Hf Hf Hf Hf O O O Hf O O O Hf O O O Hf O O O O O Hf Hf O O O O Hf O Hf O O O O O Zr O P Zr O O Zr O O P O O O O O Zr O Zr O O O Zr", "tags": "0010100110000100011111110000010100001110001101101101011001100100011011102112212211121121212121122212121112211112112122112222112222121221121212211111111111111111111111111", "positions_angstrom": [[4.132, 8.754, 5.713], [2.688, 8.373, 5.011], [2.964, 0.744, 12.211], [7.721, 10.191, 6.074], [5.752, 8.45, 10.457], [3.812, 10.216, 6.32], [1.936, 1.716, 5.831], [4.232, 3.046, 9.983], [5.186, 10.182, 17.789], [5.612, 3.394, 6.425], [0.353, 2.418, 7.921], [10.269, 0.332, 6.427], [8.254, 7.881, 8.248], [9.396, 2.915, 10.069], [8.756, 3.938, 7.683], [3.432, 5.638, 8.131], [9.342, 2.672, 8.514], [2.487, 1.275, 10.737], [1.824, 7.738, 12.372], [6.824, 3.265, 10.477], [4.964, 6.989, 10.484], [5.495, 5.525, 9.884], [8.305, 1.252, 11.684], [1.398, 6.538, 9.852], [0.407, 1.832, 6.383], [3.043, 1.366, 8.1], [9.001, 9.326, 8.231], [4.945, 4.82, 6.001], [0.233, 7.231, 5.332], [9.972, 7.022, 11.527], [9.237, 6.753, 5.771], [3.661, 7.553, 9.705], [8.638, 3.799, 6.056], [2.546, 6.866, 8.756], [3.883, 5.871, 6.576], [1.753, 7.31, 5.858], [1.051, 6.652, 11.463], [8.224, 2.809, 11.189], [3.861, 1.46, 16.254], [9.83, 2.774, 5.555], [2.514, 5.866, 5.681], [5.71, 3.415, 8.029], [8.78, 3.699, 12.381], [3.87, 10.425, 16.772], [7.04, 8.724, 5.855], [4.01, 4.019, 15.154], [3.752, 9.814, 11.938], [8.46, 1.379, 8.036], [5.582, 3.883, 9.594], [1.794, 0.305, 13.237], [4.424, 7.41, 6.601], [8.494, 7.546, 11.31], [5.634, 8.903, 5.05], [6.158, 6.17, 12.911], [7.722, 10.42, 12.371], [9.16, 6.843, 7.394], [8.917, 5.226, 5.343], [3.635, 1.564, 9.605], [8.093, 7.385, 9.747], [3.354, 1.25, 6.532], [6.888, 8.104, 7.376], [1.18, 5.159, 12.093], [7.098, 3.296, 5.759], [4.581, 2.198, 6.02], [8.854, 0.055, 7.186], [3.454, 9.429, 15.574], [4.801, 0.418, 9.817], [1.863, 7.658, 7.478], [5.9, 4.593, 12.945], [4.86, 6.771, 12.106], [5.103, 9.843, 11.001], [8.114, 7.74, 5.108], [9.017, 1.465, 23.935], [9.212, 10.157, 19.872], [10.419, 5.067, 20.078], [6.208, 1.463, 23.985], [9.018, 4.968, 23.932], [7.893, 8.43, 20.338], [1.278, 3.214, 22.173], [3.773, 8.464, 23.936], [5.167, 8.554, 19.968], [0.26, 3.194, 18.515], [4.087, 6.67, 19.857], [10.312, 10.212, 23.562], [5.223, 1.379, 19.877], [4.139, 3.196, 19.792], [3.768, 1.47, 23.931], [7.888, 4.952, 20.284], [7.646, 1.465, 22.462], [2.67, 1.415, 20.243], [3.809, 6.713, 21.976], [5.4, 6.655, 18.365], [9.024, 8.466, 23.935], [9.956, 5.018, 14.635], [2.755, 3.257, 18.255], [3.765, 4.968, 23.936], [6.207, 4.963, 23.986], [3.803, 3.221, 21.976], [6.642, 4.982, 18.509], [5.062, 6.714, 23.562], [6.629, 8.388, 18.495], [2.397, 4.965, 22.46], [9.262, 3.229, 19.881], [9.23, 6.717, 19.883], [0.583, 0.957, 14.85], [6.528, 3.215, 22.172], [10.315, 6.714, 23.557], [1.379, 2.816, 14.294], [6.852, 5.465, 16.412], [7.996, 3.244, 18.3], [10.343, 1.395, 20.169], [9.054, 3.213, 21.978], [1.401, 4.968, 18.695], [1.355, 8.437, 18.722], [7.645, 4.965, 22.461], [4.061, 10.224, 19.834], [9.057, 10.213, 21.978], [0.959, 4.965, 23.983], [8.639, 7.057, 15.553], [0.033, 6.304, 15.978], [0.958, 1.463, 23.989], [6.214, 8.466, 23.987], [6.532, 10.213, 22.17], [5.058, 3.215, 23.56], [5.203, 4.906, 20.08], [7.873, 1.513, 20.242], [6.533, 6.716, 22.175], [5.065, 10.213, 23.56], [1.281, 10.215, 22.173], [3.808, 10.211, 21.979], [7.917, 6.754, 18.417], [9.058, 6.716, 21.975], [0.484, 9.518, 14.97], [2.4, 8.466, 22.462], [2.394, 1.465, 22.462], [2.701, 4.892, 20.305], [5.498, 3.242, 18.203], [1.284, 6.716, 22.168], [7.852, 10.487, 14.028], [10.308, 3.213, 23.562], [1.556, 7.143, 15.201], [7.65, 8.465, 22.463], [0.965, 8.463, 23.985], [2.621, 8.605, 20.3], [6.584, 8.064, 16.463], [1.239, 1.515, 16.587], [7.484, 6.579, 12.099], [2.535, 3.171, 16.127], [3.938, 1.862, 12.85], [7.833, 1.299, 14.912], [5.079, 3.097, 13.866], [0.198, 10.131, 18.374], [9.276, 1.844, 14.725], [2.097, 8.695, 14.148], [2.595, 6.747, 18.5], [8.428, 9.082, 11.846], [7.134, 6.825, 15.759], [6.337, 6.825, 14.388], [6.851, 2.248, 14.243], [7.461, 1.089, 16.342], [2.768, 10.154, 18.104], [7.755, 10.146, 18.478], [6.778, 1.558, 18.404], [10.438, 8.378, 20.126], [0.069, 3.999, 13.211], [1.319, 4.79, 16.634], [0.123, 6.787, 18.057], [6.165, 10.437, 12.051], [1.241, 1.425, 18.702]]}, "structure_after_r2SCAN": {"cell_angstrom": [10.5, 10.5, 29.0], "elements": "Si O Si O O O O O O Si O O Si O O O Si O O O Si O O O Si O O O O O Si O Si Si Si Si Si Si O O O O O Si Si O O O Si O O Si O Si Si O O Si O Si O O O O Si O O O O O Si O O Hf O O O O O O O O Hf Hf O Hf O O Hf O O O O O O O O O Hf Hf Hf Hf Hf Hf Hf O Hf O O O O O Hf Hf Hf Hf O O O Hf O O O Hf O O O Hf O O O O O Hf Hf O O O O Hf O Hf O O O O O Zr O P Zr O O Zr O O P O O O O O Zr O Zr O O O Zr", "tags": "0010100110000100011111110000010100001110001101101101011001100100011011102112212211121121212121122212121112211112112122112222112222121221121212211111111111111111111111111", "positions_angstrom": [[4.132, 8.754, 5.713], [2.688, 8.373, 5.011], [2.839, 0.396, 12.182], [7.721, 10.191, 6.074], [5.798, 8.332, 10.398], [3.812, 10.216, 6.32], [1.936, 1.716, 5.831], [4.226, 2.921, 10.014], [4.758, 9.584, 17.642], [5.612, 3.394, 6.425], [0.353, 2.418, 7.921], [10.269, 0.332, 6.427], [8.254, 7.881, 8.248], [9.387, 2.876, 10.091], [8.756, 3.938, 7.683], [3.432, 5.638, 8.131], [9.342, 2.672, 8.514], [2.443, 1.079, 10.726], [1.662, 7.29, 12.605], [6.823, 3.133, 10.43], [4.964, 6.902, 10.402], [5.501, 5.434, 9.827], [8.296, 1.045, 11.548], [1.373, 6.665, 9.832], [0.407, 1.832, 6.383], [3.043, 1.366, 8.1], [9.001, 9.326, 8.231], [4.945, 4.82, 6.001], [0.233, 7.231, 5.332], [9.889, 6.722, 11.464], [9.237, 6.753, 5.771], [3.692, 7.55, 9.646], [8.638, 3.799, 6.056], [2.546, 6.866, 8.756], [3.883, 5.871, 6.576], [1.753, 7.31, 5.858], [0.99, 6.423, 11.398], [8.183, 2.64, 11.174], [3.522, 0.996, 16.19], [9.83, 2.774, 5.555], [2.514, 5.866, 5.681], [5.71, 3.415, 8.029], [8.703, 3.436, 12.461], [3.5, 9.938, 16.614], [7.04, 8.724, 5.855], [3.597, 3.653, 14.954], [3.697, 9.556, 11.793], [8.46, 1.379, 8.036], [5.557, 3.786, 9.605], [1.631, -0.087, 13.152], [4.424, 7.41, 6.601], [8.433, 7.351, 11.298], [5.634, 8.903, 5.05], [6.002, 5.89, 12.722], [7.663, 10.247, 12.286], [9.16, 6.843, 7.394], [8.917, 5.226, 5.343], [3.607, 1.447, 9.628], [8.078, 7.331, 9.718], [3.354, 1.25, 6.532], [6.888, 8.104, 7.376], [1.249, 4.84, 11.595], [7.098, 3.296, 5.759], [4.581, 2.198, 6.02], [8.854, 0.055, 7.186], [3.176, 9.013, 15.335], [4.775, 0.296, 9.76], [1.863, 7.658, 7.478], [5.684, 4.324, 12.637], [4.759, 6.635, 11.992], [5.062, 9.695, 10.922], [8.114, 7.74, 5.108], [8.487, 0.844, 23.706], [8.772, 9.526, 19.626], [9.909, 4.381, 19.929], [5.678, 0.841, 23.756], [8.488, 4.346, 23.703], [7.407, 7.814, 20.119], [0.748, 2.592, 21.944], [3.243, 7.842, 23.707], [4.67, 7.958, 19.804], [-0.261, 2.579, 18.228], [3.564, 6.096, 19.635], [9.782, 9.59, 23.332], [4.686, 0.776, 19.708], [3.623, 2.595, 19.606], [3.238, 0.848, 23.702], [7.364, 4.309, 20.077], [7.115, 0.843, 22.233], [2.124, 0.809, 20.002], [3.279, 6.091, 21.747], [4.907, 6.092, 18.167], [8.494, 7.844, 23.706], [10.51, 5.421, 13.981], [2.254, 2.673, 18.038], [3.235, 4.346, 23.707], [5.677, 4.342, 23.757], [3.273, 2.599, 21.747], [6.113, 4.373, 18.355], [4.532, 6.092, 23.332], [6.167, 7.789, 18.365], [1.867, 4.344, 22.231], [8.749, 2.596, 19.649], [8.76, 6.081, 19.683], [0.039, 0.715, 14.548], [5.998, 2.593, 21.943], [9.785, 6.093, 23.328], [0.996, 2.479, 14.011], [6.271, 4.838, 16.219], [7.47, 2.628, 18.085], [9.851, 0.782, 19.902], [8.524, 2.591, 21.749], [0.876, 4.321, 18.531], [0.878, 7.787, 18.271], [7.115, 4.343, 22.232], [3.526, 9.598, 19.629], [8.527, 9.591, 21.748], [0.428, 4.343, 23.754], [8.288, 6.139, 15.499], [-0.229, 5.873, 15.902], [0.428, 0.842, 23.76], [5.684, 7.844, 23.758], [6.001, 9.592, 21.94], [4.528, 2.593, 23.33], [4.67, 4.329, 19.886], [7.359, 0.908, 20.046], [6.003, 6.094, 21.946], [4.535, 9.591, 23.331], [0.751, 9.593, 21.944], [3.278, 9.589, 21.749], [7.414, 6.105, 18.248], [8.528, 6.094, 21.746], [-0.142, 9.282, 14.491], [1.87, 7.844, 22.232], [1.864, 0.843, 22.233], [2.171, 4.255, 20.103], [4.972, 2.652, 18.036], [0.754, 6.094, 21.938], [7.815, 10.394, 13.924], [9.778, 2.591, 23.333], [0.955, 7.525, 16.207], [7.12, 7.843, 22.234], [0.435, 7.841, 23.755], [2.091, 8.007, 19.97], [6.322, 7.474, 16.331], [0.9, 0.977, 16.234], [7.38, 6.367, 12.02], [2.234, 2.641, 15.956], [3.78, 1.514, 12.883], [7.463, 1.064, 14.943], [4.859, 2.912, 13.718], [-0.261, 9.557, 18.078], [8.848, 1.656, 15.198], [1.58, 8.403, 14.272], [2.101, 6.066, 18.281], [8.409, 8.879, 11.881], [6.755, 6.177, 15.669], [6.087, 6.35, 14.258], [6.612, 2.051, 14.153], [6.746, 0.586, 16.148], [2.317, 9.617, 17.82], [7.31, 9.553, 18.264], [6.244, 0.943, 18.26], [9.94, 7.767, 19.751], [0.113, 3.88, 12.866], [0.922, 4.266, 16.389], [-0.406, 6.011, 17.962], [6.11, 10.306, 11.981], [0.743, 0.814, 18.424]]}, "run_times": ["melt and quench of 2 cells with the learned potential PET-MAD, 64 runs (169 atoms): 2,249 to 5,240 s each on 4 vCPUs (AMD EPYC, Intel Xeon).", "r²SCAN relaxation, 126 runs (169 atoms): 118 to 813 s each on 16 vCPUs (AMD EPYC, Intel Xeon).", "HSE06 single point, 3 runs (169 atoms): 500 to 731 s each on 16 vCPUs (AMD EPYC)."]}